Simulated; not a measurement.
{"material": "amorphous SiO₂/largely crystalline HfO₂ with an oxide layer of 75% Nb and 25% Te", "family": "dipole layers between amorphous silica and largely crystalline hafnia", "design": {"dopant": "Te", "codopant": "Nb", "share": 75}, "added_cations_1e14_per_cm2": {"Nb": 5.44, "Te": 1.81}, "method": "Learned potentials made this structure. NEP89 quenched the two films, and PET-MAD relaxed them, and then, with every mass set to 25 u, melted the middle of the stack at 5000 K, held it at 3200 K for 4.5 ps, cooled it to 1400 K in 9 ps and then to 100 K, and relaxed it. r²SCAN at 500 eV (PAW, Γ point, dipole correction) then relaxed it for up to 12 steps, towards 0.12 eV/Å. Atoms tagged 0 stayed where the potentials put them, and those tagged 2 moved as one body. The undoped stacks' and crystalline oxides' values were calculated beforehand in the DFT code, with the same PAW files. A threshold shift is the vacuum step of a blank, which is the same stack with a layer of HfO₂, less this stack's.", "check_against_measurements": "This method missed its check: for six elements, differences between mean shifts were 0.32 V off, where 0.25 was allowed and predicting no change gives 0.44. That supports a large change's direction, and not its size. The other quantities are unchecked. No measured shift was compared for Nb. No measured shift was compared for Te.", "limits": "There is no silicon channel, gate metal or fixed charge, and the layer was put at the interface by hand. The potentials have no explicit long-range electrostatics. PET-MAD's energies favour large dipoles more than r²SCAN's do, so it probably exaggerates differences between layers. The slab's free faces can set its gap. The melt's height is fixed by an assumed volume for each oxide, which the added thickness mostly repeats.", "note": "This is one small glass. Its step scatters from glass to glass by 0.6 to 1.2 V, depending on the layer, so only the mean of many is a prediction. A state's shares are as the DFT code divides it among the atoms, and another division would give other shares.", "zero_of_the_shifts": "The blank only adds HfO₂ to HfO₂, which should shift nothing, yet its vacuum step lies 0.26 ± 0.05 V from that of the stack with no layer, for an unknown cause. So the zero of these shifts is unsure by about that much, and those from the blank were mostly more negative than the measured ones.", "threshold_shift_of_all_cells_V": {"mean": -0.487, "standard_error": 0.064, "cells": 126, "mean_from_the_stack_with_no_layer": -0.21}, "r2SCAN": {"vacuum_step_hafnia_less_silica_eV": -1.158, "slab_gap_eV": 3.154, "highest_filled_state_shares": {"O": 0.8, "Si": 0.01, "Hf": 0.01, "Te": 0.15, "Nb": 0.03}, "lowest_empty_state_shares": {"O": 0.33, "Si": 0.0, "Hf": 0.08, "Te": 0.0, "Nb": 0.6}, "threshold_shift_V": -0.464, "largest_force_left_eV_per_angstrom": 0.075, "dopants": {"Nb": {"effective_coordination_number": 5.03, "oxygen_bond_angstrom": 1.941, "share_of_its_oxygens_on_Si": 0.1, "share_of_its_oxygens_on_Hf": 0.73}, "Te": {"effective_coordination_number": 3.22, "oxygen_bond_angstrom": 1.913, "share_of_its_oxygens_on_Si": 0.43, "share_of_its_oxygens_on_Hf": 0.14}}, "Si_O_Si_bridges": 43, "oxygens_on_one_Si": 10, "O_O_bonds": 0}, "structure_from_the_learned_potentials": {"cell_angstrom": [10.5, 10.5, 30.0], "elements": "O Si O Si O O O Si Si Si Si O O O O O O O Si O O O O O O O O Si Si O O O Si Si Si Si O O O O O Si O Si Si O O Si O O O Si Si Si O O Si O O O O O O O O O O Si Si O O Si O O O O Hf O Hf O Hf O O O O O O O Hf O O O O Hf O Hf Hf Hf Hf Hf O O O O O O O O Hf Hf O O O O O O O O Hf Hf O O Hf O Hf O O Hf O Hf O Hf O O Hf O Hf O Hf Hf O Hf O O O O O O O O Te O O O Te O O Nb Nb O Nb Nb O O Nb O O O Nb O O", "tags": "111000110111011110001100110111010010110011110001111000000001000001000001122112111111121221121221221122221211112111222112122222222112112122121122111111111111111111111111111", "positions_angstrom": [[3.205, 4.308, 12.217], [3.475, 2.663, 12.141], [6.954, 2.159, 10.367], [8.991, 2.382, 6.49], [5.299, 9.043, 7.389], [9.316, 6.219, 5.404], [9.787, 10.261, 12.107], [10.221, 3.821, 13.632], [4.609, 7.704, 7.972], [2.719, 5.889, 12.29], [6.436, 2.642, 11.854], [1.382, 0.148, 10.394], [9.418, 9.768, 7.752], [7.535, 2.398, 12.962], [7.135, 5.038, 9.574], [3.806, 7.007, 11.941], [4.377, 5.097, 9.739], [3.86, 3.095, 8.277], [1.38, 1.75, 6.849], [6.755, 5.609, 5.396], [3.618, 2.578, 16.016], [4.527, 7.962, 9.576], [10.026, 8.776, 5.403], [5.055, 3.831, 6.138], [4.419, 5.332, 16.027], [9.154, 0.843, 9.815], [8.08, 2.36, 7.844], [4.967, 7.753, 11.131], [0.56, 5.045, 10.677], [5.538, 8.986, 12.001], [10.437, 7.407, 7.602], [1.48, 6.239, 11.284], [5.292, 5.45, 6.07], [2.692, 6.386, 6.421], [2.608, 0.939, 9.596], [8.342, 5.941, 9.03], [6.155, 6.684, 11.076], [9.753, 5.578, 9.839], [0.071, 2.704, 6.762], [8.96, 0.892, 5.786], [1.721, 4.295, 9.722], [6.517, 8.912, 13.337], [10.467, 4.36, 12.074], [10.279, 10.393, 10.527], [9.948, 10.167, 6.253], [8.339, 5.241, 7.589], [8.464, 3.611, 5.571], [7.721, 1.406, 9.156], [1.097, 3.975, 14.578], [5.869, 8.028, 14.52], [6.032, 4.206, 11.713], [4.161, 2.634, 6.755], [5.199, 0.071, 7.904], [8.218, 5.172, 5.97], [0.951, 0.298, 6.251], [2.693, 2.35, 6.084], [10.4, 7.28, 5.971], [2.547, 5.174, 7.514], [3.906, 0.121, 8.882], [10.173, 8.832, 10.027], [8.208, 7.57, 8.871], [5.4, 6.366, 7.437], [3.919, 6.022, 5.387], [6.625, 0.3, 8.612], [1.715, 1.569, 8.412], [3.042, 2.045, 10.694], [4.995, 1.237, 6.778], [9.597, 8.398, 8.601], [3.162, 4.442, 8.842], [3.12, 7.67, 7.315], [1.366, 6.71, 5.569], [5.854, 5.216, 10.502], [5.359, 6.074, 20.946], [1.89, 9.695, 24.609], [1.891, 6.197, 24.613], [6.064, 9.108, 17.069], [7.28, 9.863, 18.504], [1.889, 2.695, 24.609], [8.582, 1.062, 14.025], [9.318, 6.364, 17.016], [9.495, 1.041, 20.482], [5.596, 2.633, 20.926], [8.246, 2.762, 20.586], [0.149, 6.269, 21.008], [1.084, 0.739, 15.392], [4.296, 4.447, 22.6], [5.615, 4.151, 18.836], [9.545, 4.453, 22.598], [3.041, 7.946, 24.185], [5.885, 0.973, 18.972], [1.459, 6.928, 17.754], [9.549, 7.945, 22.6], [2.762, 5.509, 20.437], [3.038, 0.946, 24.182], [6.816, 0.948, 22.796], [1.564, 2.926, 19.097], [0.455, 9.695, 23.08], [5.706, 6.197, 23.084], [4.344, 4.284, 20.397], [8.788, 7.84, 20.615], [9.542, 0.952, 22.597], [1.57, 4.447, 22.795], [9.582, 9.699, 24.548], [9.58, 2.7, 24.549], [4.699, 7.153, 18.217], [9.583, 6.197, 24.555], [8.312, 9.893, 20.404], [6.801, 6.214, 16.386], [4.901, 7.756, 20.063], [9.399, 4.484, 20.381], [6.82, 4.448, 22.794], [0.937, 9.626, 17.468], [0.299, 2.793, 20.89], [0.519, 1.064, 19.068], [4.292, 0.947, 22.599], [7.142, 6.197, 24.612], [4.332, 9.698, 24.557], [3.19, 0.236, 19.354], [7.107, 2.749, 18.911], [8.287, 0.948, 24.181], [2.661, 2.022, 13.386], [4.332, 6.194, 24.553], [8.292, 7.946, 24.184], [1.575, 7.946, 22.793], [3.038, 4.445, 24.183], [7.139, 2.699, 24.61], [6.822, 7.946, 22.795], [5.702, 2.698, 23.083], [7.141, 9.696, 24.61], [1.509, 9.649, 19.372], [9.493, 9.643, 14.603], [5.703, 9.696, 23.084], [8.533, 4.089, 18.348], [5.206, 9.733, 20.921], [0.453, 2.697, 23.08], [10.167, 2.22, 13.517], [8.29, 4.448, 24.183], [1.567, 0.946, 22.793], [8.147, 4.78, 16.413], [0.455, 6.198, 23.084], [0.374, 9.905, 20.995], [10.287, 0.86, 17.035], [4.297, 7.952, 22.602], [4.329, 2.696, 24.552], [10.326, 7.979, 19.236], [8.159, 5.998, 20.555], [3.488, 7.776, 15.808], [2.205, 6.327, 13.743], [6.903, 8.136, 19.558], [3.222, 3.938, 18.346], [9.754, 8.561, 13.141], [8.491, 1.16, 18.526], [1.011, 2.544, 17.125], [0.561, 4.682, 19.1], [2.195, 6.417, 15.65], [3.139, 2.519, 20.445], [4.978, 2.077, 12.3], [1.914, 2.318, 15.111], [5.397, 7.507, 16.379], [6.539, 3.332, 16.732], [10.242, 7.934, 17.124], [4.52, 0.969, 20.428], [7.942, 8.12, 12.807], [2.654, 8.058, 19.942], [4.653, 3.853, 16.998], [0.683, 7.659, 15.438], [8.887, 9.3, 17.356], [8.808, 1.544, 15.894], [1.459, 6.461, 19.605], [9.072, 4.498, 14.608], [6.96, 10.371, 13.761]]}, "structure_after_r2SCAN": {"cell_angstrom": [10.5, 10.5, 30.0], "elements": "O Si O Si O O O Si Si Si Si O O O O O O O Si O O O O O O O O Si Si O O O Si Si Si Si O O O O O Si O Si Si O O Si O O O Si Si Si O O Si O O O O O O O O O O Si Si O O Si O O O O Hf O Hf O Hf O O O O O O O Hf O O O O Hf O Hf Hf Hf Hf Hf O O O O O O O O Hf Hf O O O O O O O O Hf Hf O O Hf O Hf O O Hf O Hf O Hf O O Hf O Hf O Hf Hf O Hf O O O O O O O O Te O O O Te O O Nb Nb O Nb Nb O O Nb O O O Nb O O", "tags": "111000110111011110001100110111010010110011110001111000000001000001000001122112111111121221121221221122221211112111222112122222222112112122121122111111111111111111111111111", "positions_angstrom": [[3.236, 4.301, 12.137], [3.512, 2.664, 12.061], [6.948, 2.191, 10.329], [8.991, 2.382, 6.49], [5.299, 9.043, 7.389], [9.316, 6.219, 5.404], [9.812, 10.224, 12.103], [10.271, 3.795, 13.492], [4.609, 7.704, 7.972], [2.728, 5.876, 12.172], [6.46, 2.663, 11.822], [1.389, 0.169, 10.402], [9.418, 9.768, 7.752], [7.581, 2.405, 12.902], [7.146, 5.029, 9.573], [3.825, 7.015, 11.942], [4.379, 5.097, 9.737], [3.86, 3.095, 8.277], [1.38, 1.75, 6.849], [6.755, 5.609, 5.396], [3.631, 2.442, 15.797], [4.488, 7.952, 9.562], [10.026, 8.776, 5.403], [5.055, 3.831, 6.138], [4.448, 5.21, 15.745], [9.141, 0.835, 9.83], [8.08, 2.36, 7.844], [4.962, 7.754, 11.098], [0.588, 5.046, 10.577], [5.552, 9.017, 11.894], [10.437, 7.407, 7.602], [1.552, 6.246, 11.096], [5.292, 5.45, 6.07], [2.692, 6.386, 6.421], [2.616, 0.937, 9.579], [8.342, 5.941, 9.03], [6.152, 6.692, 11.036], [9.772, 5.597, 9.784], [0.071, 2.704, 6.762], [8.96, 0.892, 5.786], [1.716, 4.231, 9.665], [6.548, 8.903, 13.208], [10.516, 4.38, 11.966], [10.291, 10.397, 10.518], [9.948, 10.167, 6.253], [8.339, 5.241, 7.589], [8.464, 3.611, 5.571], [7.719, 1.407, 9.147], [1.129, 3.913, 14.45], [5.892, 7.993, 14.356], [6.063, 4.232, 11.722], [4.161, 2.634, 6.755], [5.199, 0.071, 7.904], [8.218, 5.172, 5.97], [0.951, 0.298, 6.251], [2.693, 2.35, 6.084], [10.4, 7.28, 5.971], [2.547, 5.174, 7.514], [3.906, 0.121, 8.882], [10.195, 8.835, 10.017], [8.208, 7.57, 8.871], [5.4, 6.366, 7.437], [3.919, 6.022, 5.387], [6.625, 0.3, 8.612], [1.715, 1.569, 8.412], [3.102, 2.065, 10.613], [4.995, 1.237, 6.778], [9.597, 8.398, 8.601], [3.162, 4.442, 8.842], [3.12, 7.67, 7.315], [1.366, 6.71, 5.569], [5.861, 5.213, 10.492], [5.423, 5.973, 20.663], [1.972, 9.598, 24.314], [1.973, 6.1, 24.318], [6.018, 8.993, 16.909], [7.264, 9.771, 18.279], [1.97, 2.598, 24.314], [8.655, 1.009, 13.827], [9.286, 6.292, 16.836], [9.539, 0.941, 20.203], [5.669, 2.54, 20.624], [8.309, 2.668, 20.336], [0.216, 6.167, 20.726], [1.052, 0.628, 15.144], [4.377, 4.351, 22.305], [5.672, 4.068, 18.543], [9.626, 4.356, 22.303], [3.122, 7.849, 23.89], [5.897, 0.902, 18.677], [1.482, 6.841, 17.495], [9.63, 7.848, 22.305], [2.822, 5.415, 20.176], [3.119, 0.849, 23.887], [6.898, 0.851, 22.501], [1.625, 2.827, 18.836], [0.536, 9.598, 22.785], [5.787, 6.1, 22.789], [4.405, 4.203, 20.099], [8.817, 7.744, 20.347], [9.623, 0.855, 22.302], [1.652, 4.351, 22.5], [9.663, 9.602, 24.253], [9.661, 2.603, 24.254], [4.695, 6.978, 17.987], [9.665, 6.1, 24.26], [8.344, 9.799, 20.16], [6.795, 6.119, 16.159], [4.938, 7.648, 19.8], [9.456, 4.388, 20.096], [6.902, 4.352, 22.499], [0.953, 9.508, 17.202], [0.367, 2.694, 20.6], [0.562, 0.956, 18.796], [4.373, 0.85, 22.304], [7.224, 6.1, 24.317], [4.414, 9.601, 24.262], [3.232, 0.153, 19.068], [7.144, 2.652, 18.681], [8.368, 0.851, 23.886], [2.654, 1.959, 13.222], [4.414, 6.098, 24.258], [8.373, 7.849, 23.889], [1.657, 7.85, 22.498], [3.119, 4.348, 23.888], [7.22, 2.602, 24.316], [6.904, 7.849, 22.5], [5.783, 2.601, 22.788], [7.223, 9.599, 24.315], [1.562, 9.549, 19.091], [9.462, 9.509, 14.546], [5.785, 9.599, 22.789], [8.574, 3.99, 18.11], [5.26, 9.645, 20.62], [0.534, 2.601, 22.785], [10.225, 2.199, 13.318], [8.371, 4.351, 23.888], [1.648, 0.85, 22.498], [8.146, 4.699, 16.202], [0.536, 6.101, 22.789], [0.439, 9.807, 20.71], [10.3, 0.738, 16.799], [4.379, 7.856, 22.307], [4.41, 2.6, 24.257], [10.372, 7.884, 18.977], [8.221, 5.896, 20.294], [3.475, 7.646, 15.575], [2.072, 6.275, 13.568], [6.941, 8.02, 19.311], [3.284, 3.835, 18.097], [9.761, 8.479, 13.066], [8.514, 1.067, 18.284], [1.042, 2.438, 16.883], [0.625, 4.58, 18.811], [2.177, 6.292, 15.468], [3.202, 2.426, 20.197], [5.01, 2.091, 12.266], [1.901, 2.216, 14.938], [5.376, 7.39, 16.17], [6.583, 3.235, 16.46], [10.213, 7.857, 16.902], [4.558, 0.887, 20.15], [7.962, 8.089, 12.672], [2.696, 7.963, 19.674], [4.701, 3.731, 16.711], [0.659, 7.515, 15.235], [8.88, 9.229, 17.159], [8.857, 1.509, 15.679], [1.517, 6.357, 19.335], [9.111, 4.484, 14.424], [7.009, 10.354, 13.617]]}, "run_times": ["melt and quench of 2 cells with the learned potential PET-MAD, 64 runs (171 atoms): 3,088 to 7,959 s each on 4 vCPUs (AMD EPYC, Intel Xeon).", "r²SCAN relaxation, 128 runs (171 atoms): 127 to 1,144 s each on 16 vCPUs (AMD EPYC, Intel Xeon).", "HSE06 single point, 4 runs (171 atoms): 452 to 833 s each on 16 vCPUs (AMD EPYC, Intel Xeon)."]}